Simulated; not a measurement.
{"material": "amorphous Si₈₆Ca₈B₆ oxynitride with 79% N", "family": "silicate glasses and oxynitrides", "design": {"base": "Si", "second": "B", "second_percent": 6, "third": "Ca", "third_percent": 8, "fourth": null, "fourth_percent": 0, "nitrogen": 79}, "nominal_atomic_percent": {"B": 2.55, "Ca": 3.4, "N": 45.45, "O": 12.08, "Si": 36.52}, "method": "The learned potential PET-MAD-S 1.6 cooled 6 melts of about 99 atoms (starting temperature 3900 to 4400 K) at 110 to 120 K/ps, with its pressure corrected to DFT's, to 45% of their starting temperature, and then to 300 K in a few ps. r²SCAN+rVV10 then relaxed each glass's atoms and volume at 0 K. Springs kept the hot anions from pairing. So fast a quench leaves more disorder than a real glass has, and the composition may really crystallise or unmix. VASP then calculated the cells in r²SCAN+rVV10 at one k-point, without spin. A cell counts as relaxed if no force is over 0.15 eV/Å. A learned potential proposes how the ions follow a strain or a field, and directions in which it slides are pinned. That can leave one cell's modulus a fifth too high. The moduli are Voigt's averages, an upper bound. Neighbours are counted within 1.32 times the cation's usual distance to its three nearest anions, and their means are over the cations. The mean bond length averages each kind of bond's median. The formation energy is from the elements' crystals and molecules, whose runs had their own cutoff and k-meshes, with no correction. The electrons' responses are plain r²SCAN's. The spectrum is of independent electrons on a finer mesh, with the empty bands raised by HSE06's shift. Tauc's line is fitted where α is 30,000 to 200,000 per cm, and no gap is given where it ends well below the cells' lowest transitions. The index is at 633 nm, from ε∞ in a finite field, with that spectrum's dispersion.", "check_against_measurements": {"summary": "Against measurements on dense films and bulk glasses of oxides and oxynitrides, this method's mean error, and its root-mean-square error in a change, were: density 1% low and 5% (45 cases); Young's modulus 18% low and 21% (29 cases); index 1% high and 3% (34 cases); dielectric constant κ 3% low and 37% (76 cases); Tauc gap 13% low and 23% (31 cases, and 1 with no value). Over amorphous materials of all sorts, they were 1% high and 2% for 50 bond lengths, and 1% high and 13% for 53 coordination numbers. No formation energy or thermal conductivity was compared.", "properties": {"density": {"bar": "met", "least_change_taken_as_resolved": "12%"}, "Young's modulus": {"bar": "missed, with an error in a change of 21% (23% among films), against a bar of 11% and 64% for predicting no change", "least_change_taken_as_resolved": "26%"}, "refractive index": {"bar": "missed, with an error in a change of 4.1% among films, against a bar of 3.5% and 19% for predicting no change", "least_change_taken_as_resolved": "7%"}, "dielectric constant κ": {"bar": "missed, with an error in a change of 37% (45% among films), against a bar of 15% and 90% for predicting no change", "least_change_taken_as_resolved": "45%"}, "Tauc gap": {"bar": "missed, with an error in a change of 23%, against a bar of 9% and 39% for predicting no change", "least_change_taken_as_resolved": "26%"}, "mean bond length": {"bar": "missed, with an error in a change of 2.7% among films, against a bar of 2% and 22% for predicting no change", "least_change_taken_as_resolved": "4%"}, "mean coordination number": {"bar": "missed, with an error in a change of 13% (15% among films), against a bar of 10% and 69% for predicting no change", "least_change_taken_as_resolved": "17%"}}}, "density_g_per_cm3": {"mean": 2.886, "standard_error": 0.026, "cells": 6}, "youngs_modulus_gpa": {"mean": 194.948, "standard_error": 4.728, "cells": 6}, "refractive_index": {"mean": 1.938, "standard_error": 0.009, "cells": 4}, "static_dielectric_constant": {"mean": 8.148, "standard_error": 0.113, "cells": 4}, "tauc_gap_ev": {"mean": 4.579, "standard_error": 0.127, "cells": 4}, "mean_coordination": {"mean": 4.115, "standard_error": 0.013, "cells": 6}, "mean_bond_length_angstrom": {"mean": 1.806, "standard_error": 0.003, "cells": 6}, "formation_energy_ev_per_atom": {"mean": -1.453, "standard_error": 0.007, "cells": 6}, "reuss_lower_bound_on_youngs_modulus_gpa": 185.765, "neighbours": {"B": {"N": {"number": 2.667, "median_distance_angstrom": 1.445}, "O": {"number": 0.267, "median_distance_angstrom": 1.414}}, "Ca": {"N": {"number": 4.45, "median_distance_angstrom": 2.517}, "O": {"number": 1.6, "median_distance_angstrom": 2.527}}, "N": {"B": {"number": 0.148, "median_distance_angstrom": 1.445}, "Ca": {"number": 0.328, "median_distance_angstrom": 2.517}, "Si": {"number": 2.716, "median_distance_angstrom": 1.74}}, "O": {"B": {"number": 0.056, "median_distance_angstrom": 1.414}, "Ca": {"number": 0.444, "median_distance_angstrom": 2.527}, "Si": {"number": 1.944, "median_distance_angstrom": 1.649}}, "Si": {"N": {"number": 3.376, "median_distance_angstrom": 1.74}, "O": {"number": 0.642, "median_distance_angstrom": 1.649}}}, "spectrum": {"note": "Near and below the gap it includes the defect states that so fast a quench leaves.", "photon_energy_ev": [3.6, 4.1, 4.6, 5.1, 5.6, 6.1, 6.6, 7.1, 7.6], "epsilon_2": [0.0, 0.015, 0.044, 0.153, 0.42, 0.788, 1.293, 1.842, 2.501]}, "notes_on_the_results": {"remarks": ["HSE06's highest filled and lowest empty levels at Γ, which may be a defect's, lie 4.29, 3.94, 4.30, 3.92 eV apart in the cells. It puts the six levels on each side of the gap 0.92 eV further apart, on average, than r²SCAN does.", "Tauc's line is fitted to the cells' mean r²SCAN spectrum of independent electrons, raised by that much, where α is 30,000 to 200,000 cm⁻¹. α first reaches 10,000 cm⁻¹ at 4.75 eV and 100,000 cm⁻¹ at 6.05 eV.", "The cells' own indices are 1.945, 1.959, 1.934, 1.914, and those cells' mean density is 2.918 g/cm³."]}, "run_times": ["melt and quench on the learned potential PET-MAD-S 1.6 (with VASP's single points, to correct its pressure), 6 runs (97 to 101 atoms): 5,978 to 6,416 s each on 4 vCPUs (AMD EPYC).", "r²SCAN+rVV10 relaxation in VASP, 6 runs (97 to 101 atoms): 273 to 536 s each on 16 vCPUs (AMD EPYC, Intel Xeon).", "r²SCAN response to a field in VASP, 4 runs (99 to 101 atoms): 487 to 1,328 s each on 16 vCPUs (AMD EPYC, Intel Xeon).", "r²SCAN+rVV10 force constants in VASP, 4 runs (99 to 101 atoms): 453 to 525 s each on 16 vCPUs (AMD EPYC, Intel Xeon).", "r²SCAN+rVV10 elastic constants in VASP, 6 runs (97 to 101 atoms): 469 to 1,109 s each on 16 vCPUs (AMD EPYC, Intel Xeon).", "HSE06 levels in VASP, 4 runs (99 to 101 atoms): 77 to 128 s each on 16 vCPUs (AMD EPYC, Intel Xeon).", "r²SCAN optical spectrum in VASP, 4 runs (99 to 101 atoms): 445 to 676 s each on 16 vCPUs (AMD EPYC, Intel Xeon)."]}